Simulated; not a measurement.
{"formula": "La2Ni5B4", "space_group": "C2/m", "property": "surface energy and work function", "of": {"face": "(0 0 1)", "terminations": ["Ni, with La at 0.82 Å beneath it as cut", "La, with B at 1.07 Å beneath it as cut"]}, "method": {"name": "r²SCAN on a slab", "program": "dft", "known_error": "In our r²SCAN tests, work functions were 0.2 eV too low on average and up to 0.7 (37 faces of 16 crystals), and five elements' mean surface energies within 21% of measurement; compounds' are untested."}, "notes": ["The slab has no spin, so any moment that Ni would take up at the face is left out.", "The surface stress is rough: in our test on one face of a metal, it went from 0.8 to 1.9 N/m with the mesh and the thickness.", "The cut breaks 28.0 La–Ni (3.14 to 3.35 Å), 12.0 La–La (3.44 to 3.65 Å), 8.0 La–B (2.94 Å), 8.0 Ni–Ni (2.55 Å) and 4.0 Ni–B (2.07 Å) bonds per nm², for the two new faces together.", "The slab's two sides differ, so its energy and stress are their means, and any pair of numbers is in the order of the terminations.", "The slab is bare and stoichiometric. A learned potential (PET-OMat) chose its cut and starting positions, from which r²SCAN relaxed it, with its middle held. A reconstruction may have been missed, and no other thickness was tried."], "values": {"mean_surface_energy_J_per_m2": 1.34, "work_function_eV": [3.04, 1.66], "mean_tensile_surface_stress_averaged_over_directions_N_per_m": 1.8, "outer_atoms_move_out_from_slab_middle_A": [{"Ni": -0.21}, {"La": -0.12}]}, "structure": {"cell": {"a": 9.751, "b": 5.123, "c": 6.78, "beta": 124.87}, "sites": [["La", "4i", 0.2743, 0, 0.8526], ["Ni", "2a", 0, 0, 0], ["Ni", "8j", 0.0776, 0.2525, 0.3746], ["B", "4i", 0.2212, 0, 0.3403], ["B", "4i", 0.403, 0, 0.3646]], "relaxed_in": "r²SCAN", "starting_structure": "a measured one from the Crystallography Open Database", "slab": {"atoms": 22, "thickness_A": 11.1, "surface_cell": {"a": 5.12, "b": 5.51, "gamma": 117.7}}}, "ground_state": {"method": "r²SCAN", "program": "dft", "energy_above_hull_meV_per_atom": 3, "magnetic_order": "none"}, "notes_on_the_results": {"notes": ["Another cut of this face gives 1.32 J/m²."]}, "run_times": {"this_property": ["The learned potential PET-OMat, first guess at the structure, which DFT may not use (11 atoms): 8 s on 4 vCPUs (AMD EPYC).", "The learned potential PET-OMat, screening and relaxations of candidate slabs, 3 runs (at most 112 atoms): from 46 s (1 face) to 3.6 min (13 faces) on 16 vCPUs (Intel Xeon), summing to 5.3 min.", "r²SCAN relaxation in a fixed cell, 4 runs (cell with vacuum): from 44 s (22 atoms, 64 k-points, 5 steps) to 62 s (33 atoms, 42 k-points, 7 steps) on 16 vCPUs (AMD EPYC), summing to 3.5 min.", "r²SCAN single point, 8 runs: from 37 s (22 atoms, 121 k-points, cell with vacuum) to 79 s (44 atoms, 60 k-points, cell with vacuum) on 16 vCPUs (AMD EPYC), summing to 7.0 min.", "Together these used 4.2 vCPU-hours.", "These runs were for 4 cuts of its faces together."]}}